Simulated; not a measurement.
{"formula": "LuZn3", "space_group": "Pnma", "property": "relaxed structure and formation energy", "method": {"name": "r²SCAN", "program": "dft", "known_error": "On alloys and other crystals with few anions or none in our tests, it missed measured formation enthalpies by 0.05 eV per atom and volumes by 1.5% on average. Its competing phases and elements may have used any of our builds. Put on one zero, their energies agreed within 0.13 meV per atom in nine of ten, but about one magnetic run in fifty ended in another state."}, "notes": ["The hull is built from a list of measured and predicted phases of these elements, in the same method. Most of those were relaxed by a learned potential and then loosely by DFT, which in a few left the potential's cell as it was.", "The states at the Fermi level are averaged over about 0.1 eV.", "A label such as Zn1 counts that element's sites, in the structure's order.", "The formation energy is relative to hcp Lu (ferromagnetic in r²SCAN, unlike the real metal; the moments lower that metal by about 25 meV per Lu atom) and hcp Zn."], "structure": {"cell": {"a": 6.57, "b": 4.247, "c": 9.834}, "sites": [["Lu", "4c", 0.2215, 0.25, 0.1647], ["Zn", "4c", 0.0792, 0.25, 0.8533], ["Zn", "4c", 0.2812, 0.25, 0.4578], ["Zn", "4c", 0.4609, 0.25, 0.8964]], "relaxed_in": "r²SCAN", "before_relaxation": {"source": "a calculated one from the Materials Project", "space_group": "Pnma", "cell": {"a": 6.549, "b": 4.239, "c": 9.889}, "sites": [["Lu", "4c", 0.2218, 0.25, 0.1647], ["Zn", "4c", 0.0797, 0.25, 0.8518], ["Zn", "4c", 0.283, 0.25, 0.4575], ["Zn", "4c", 0.4623, 0.25, 0.8977]]}}, "values": {"formation_energy_eV_per_atom": -0.372, "energy_above_hull_meV_per_atom": 0, "cohesive_energy_eV_per_atom": 2.56, "band_gap_eV": 0.0, "states_at_fermi_level_per_eV_per_atom": 0.38, "unenhanced_sommerfeld_coefficient_mJ_per_K2_per_mol_of_atoms": 0.9, "density_g_per_cm3": 8.98, "volume_Å3_per_atom": 17.15, "magnetic_order": "none", "dimensions_of_bonding": 3, "is_polar": false, "nearest_neighbours_Å": {"Zn–Zn": 2.53, "Lu–Zn": 2.91}, "neighbours": {"Lu": "14 Zn at 2.91 to 3.34 Å", "Zn1": "5 Zn at 2.53 to 2.70 Å and 5 Lu (2 at 2.91, 2 at 3.11 and 1 at 3.20 Å)", "Zn2": "6 Zn at 2.53 to 2.72 Å and 4 Lu (1 at 2.91, 2 at 2.94 and 1 at 3.13 Å)", "Zn3": "7 Zn at 2.54 to 2.99 Å and 5 Lu (2 at 3.04, 1 at 3.07 and 2 at 3.34 Å) [distorted cuboctahedron]"}, "shortest_distances_of_other_pairs_Å": {"Lu–Lu": 3.69}, "lowest_mixture_of_other_formulas": [{"formula": "Lu3Zn11", "space_group": "Immm", "share_of_atoms": 0.7, "formation_energy_eV_per_atom": -0.338, "structure_is_by_analogy": true}, {"formula": "LuZn2", "space_group": "Imma", "share_of_atoms": 0.3, "formation_energy_eV_per_atom": -0.419, "structure_is_from": "the Materials Project"}], "energy_above_that_mixture_meV_per_atom": -10}, "notes_on_the_results": {"notes": ["DFT reaches this structure both by itself and after a learned potential has taken the relaxation's first steps. No distortion of lower symmetry was looked for, except any that an order of spins or orbitals brings, so the crystal may be unstable against one.", "Another structure of this formula, one built by analogy with a form of CeZn₃, in space group Cmcm, lies 3 meV per atom above the crystal, which counts as a tie, and has nearly the same volume.", "No lower state came from starting with parallel or opposed spins."]}, "run_times": {"relaxation_and_ground_state": ["r²SCAN single point, 13 runs: from 13 s (16 atoms, 126 k-points, light settings) to 1.7 min (32 atoms, 72 k-points, spin-polarised, light settings) on 4 vCPUs, summing to 9.8 min.", "r²SCAN relaxation, 2 runs (16 atoms): 18 s (60 k-points, 3 steps) and 88 s (140 k-points, 7 steps) on 4 vCPUs (Intel Xeon).", "r²SCAN relaxation (16 atoms, 324 k-points, 4 steps): 17 s on 16 vCPUs (AMD EPYC).", "r²SCAN single point with band energies (16 atoms, 168 k-points, bands at 174 k-points): 82 s on 4 vCPUs (Intel Xeon 6975P-C).", "Together these used 56 vCPU-minutes."]}}